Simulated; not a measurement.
{"material": "amorphous Ge₃₈Te₆₂", "family": "selector and phase-change alloys", "design": {"base": "Ge", "second": "Te", "second_percent": 62, "third": null, "third_percent": 0, "fourth": null, "fourth_percent": 0}, "nominal_atomic_percent": {"Ge": 38.0, "Te": 62.0}, "method": "One cell of this glass, which learned potentials quenched from the melt and DFT then relaxed. One cell's values scatter about the glass's. The melts were cooled under a load, which was chosen to bring six trial glasses near their measured densities. So fast a quench leaves more disorder than a real glass has, and the composition may really crystallise or unmix. VASP then calculated the cells in r²SCAN+rVV10 at one k-point, without spin. A cell counts as relaxed if no force is over 0.15 eV/Å. A learned potential proposes how the ions follow a strain or a field, and directions in which it slides are pinned. That can leave one cell's modulus a fifth too high. The moduli are Voigt's averages, an upper bound. Neighbours are counted within 0.4 Å of the sum of their covalent radii but not across four-membered rings, and their means are over the atoms. The mean bond length averages each kind of bond's median. The formation energy is from the elements' crystals and molecules, whose runs had their own cutoff and k-meshes, with no correction. The electrons' responses are plain r²SCAN's. The spectrum is of independent electrons on a finer mesh, with the empty bands raised by HSE06's shift. Tauc's line is fitted where α is 100,000 to 400,000 per cm. The index is at 1550 nm, from that spectrum alone. The index leaves out the defects' absorption, below the Tauc gap or under 0.25 eV in r²SCAN. A nearly gapless cell's index can be a fifth from the others'.", "check_against_measurements": {"summary": "Against measurements on chalcogenide films and glasses, this method's mean error, and its root-mean-square error in a change, were: density 3% low and 4% (32 cases, and 1 with no value); Young's modulus 14% low and 20% (32 cases); index 7% high and 11% (18 cases); dielectric constant κ 4% high and 24% (8 cases, and 2 with no value); Tauc gap 22% low and 29% (27 cases). Over amorphous materials of all sorts, they were 1% high and 2% for 50 bond lengths, and 1% high and 13% for 53 coordination numbers. Between like materials the Tauc gap did no better than predicting no change. There were too few cases to judge dielectric constant κ. No formation energy or thermal conductivity was compared.", "properties": {"density": {"bar": "met", "least_change_taken_as_resolved": "10%"}, "Young's modulus": {"bar": "missed, with an error in a change of 20%, against a bar of 13% and 44% for predicting no change", "least_change_taken_as_resolved": "22%"}, "refractive index": {"bar": "missed, with an error in a change of 11%, against a bar of 3.5% and 22% for predicting no change", "least_change_taken_as_resolved": "13%"}, "mean bond length": {"bar": "missed, with an error in a change of 2.7% among films, against a bar of 2% and 22% for predicting no change", "least_change_taken_as_resolved": "4%"}, "mean coordination number": {"bar": "missed, with an error in a change of 13% (15% among films), against a bar of 10% and 69% for predicting no change", "least_change_taken_as_resolved": "17%"}}, "failed": {"Tauc gap, between like materials": "an error in a change of 29%, against a bar of 9% and 24% for predicting no change"}}, "atoms_in_the_cell": {"Ge": 38, "Te": 62}, "density_g_per_cm3": 5.38, "youngs_modulus_gpa": 24.382, "mean_coordination": 2.76, "mean_bond_length_angstrom": 2.682, "formation_energy_ev_per_atom": 0.053, "refractive_index": 4.532, "tauc_gap_ev": 0.472, "bulk_modulus_gpa": 17.869, "shear_modulus_gpa": 9.58, "hse06_gap_between_levels_at_gamma_ev": 0.699, "failures": ["It gave no response to a field. Its ε∞ was very uneven or far too large, as a level in the gap can make it, and is left out."], "structure_from_the_learned_potential": {"cubic_cell_side_angstrom": 14.76, "positions_angstrom": {"Ge": [[6.894, 1.463, 6.343], [9.732, 14.305, 12.983], [5.119, 5.547, 7.673], [8.863, 7.881, 0.724], [1.027, 2.161, 6.746], [8.302, 11.852, 4.324], [10.889, 2.737, 13.076], [7.487, 8.751, 12.333], [13.521, 4.174, 10.967], [8.793, 5.681, 7.732], [5.412, 13.834, 13.418], [11.652, 5.322, 4.549], [8.308, 7.951, 8.898], [2.651, 2.644, 10.603], [14.384, 12.568, 3.492], [10.425, 12.286, 1.785], [7.285, 8.403, 5.336], [1.403, 11.034, 6.153], [13.776, 7.159, 1.334], [12.299, 7.035, 8.35], [11.864, 2.259, 7.093], [3.05, 14.388, 5.329], [1.366, 9.015, 13.995], [10.404, 0.336, 9.072], [5.176, 11.269, 9.977], [1.76, 13.886, 14.508], [1.855, 10.185, 1.448], [5.603, 0.726, 2.351], [9.311, 4.99, 5.371], [9.445, 5.69, 12.151], [1.434, 6.15, 7.832], [5.945, 6.057, 13.876], [1.389, 7.28, 4.184], [13.956, 13.747, 7.301], [2.797, 6.212, 0.953], [0.208, 1.693, 13.126], [12.597, 14.607, 0.343], [4.874, 2.808, 5.208]], "Te": [[0.74, 1.293, 0.903], [6.811, 3.169, 2.95], [5.151, 2.838, 11.594], [14.719, 12.106, 0.133], [8.416, 5.24, 14.684], [8.973, 2.394, 4.734], [2.617, 11.848, 3.989], [8.95, 2.91, 11.41], [2.921, 7.034, 13.242], [5.219, 1.575, 14.078], [4.988, 11.907, 7.458], [3.542, 8.084, 2.604], [6.218, 10.235, 3.921], [6.248, 8.781, 14.645], [2.22, 12.636, 8.041], [10.148, 1.406, 0.426], [12.87, 7.3, 5.78], [0.251, 4.54, 5.983], [12.153, 5.0, 13.266], [11.233, 12.289, 14.043], [3.547, 9.319, 10.551], [7.694, 12.589, 13.739], [3.454, 1.718, 7.514], [10.657, 12.659, 10.295], [13.425, 12.806, 10.25], [6.047, 14.173, 4.718], [5.887, 8.099, 7.643], [13.922, 10.053, 10.401], [0.257, 0.246, 4.957], [3.962, 12.69, 0.508], [3.25, 1.73, 3.371], [4.772, 13.663, 10.899], [0.562, 5.096, 1.68], [7.701, 6.349, 3.817], [12.663, 1.105, 12.019], [8.332, 11.816, 7.21], [1.781, 10.837, 12.142], [10.9, 4.969, 9.142], [14.127, 1.723, 8.672], [11.42, 9.352, 9.15], [11.95, 14.052, 2.974], [11.365, 14.333, 6.634], [9.515, 9.13, 6.458], [11.449, 6.194, 2.068], [7.662, 10.653, 10.468], [3.327, 5.454, 9.608], [1.073, 4.051, 12.499], [13.608, 8.209, 13.707], [4.058, 5.326, 5.34], [14.495, 9.186, 2.885], [1.805, 0.01, 11.958], [6.849, 6.569, 11.047], [13.582, 11.282, 5.874], [4.649, 4.424, 0.991], [2.22, 8.534, 6.543], [7.845, 14.535, 8.422], [14.467, 6.703, 9.847], [10.356, 10.232, 3.328], [7.955, 13.21, 1.891], [12.819, 2.952, 4.492], [6.991, 3.872, 8.406], [9.977, 8.634, 13.019]]}}, "structure_relaxed_by_dft": {"cubic_cell_side_angstrom": 14.879, "positions_angstrom": {"Ge": [[6.375, 1.381, 6.747], [9.441, 14.379, 13.351], [4.932, 5.393, 7.599], [8.768, 7.672, 0.72], [1.41, 2.199, 6.59], [8.615, 11.653, 4.573], [10.943, 2.622, 13.113], [7.46, 8.657, 12.472], [13.439, 4.316, 11.151], [8.69, 5.786, 7.732], [5.389, 14.084, 13.582], [11.784, 5.465, 4.593], [8.046, 7.993, 8.974], [2.671, 2.873, 10.582], [14.778, 12.745, 3.751], [10.765, 12.548, 2.096], [7.377, 8.254, 5.306], [1.61, 11.068, 6.288], [13.676, 7.484, 1.31], [12.206, 7.135, 8.564], [12.138, 2.764, 6.856], [3.224, 14.43, 5.274], [1.276, 9.162, 14.092], [10.567, 0.458, 9.278], [5.328, 11.332, 10.252], [1.65, 14.043, 14.439], [1.728, 10.497, 1.372], [5.982, 0.085, 2.464], [9.401, 5.027, 5.406], [9.316, 5.573, 12.298], [0.591, 5.558, 7.764], [5.768, 5.931, 13.996], [1.265, 7.617, 4.089], [14.364, 14.009, 7.425], [2.657, 6.396, 0.903], [0.173, 1.794, 13.088], [12.769, 14.583, 0.182], [5.211, 2.625, 4.774]], "Te": [[0.636, 1.314, 0.739], [7.181, 2.663, 2.93], [5.071, 3.127, 11.856], [14.705, 12.229, 14.633], [8.24, 5.048, 14.828], [9.074, 2.411, 4.973], [2.868, 11.91, 4.156], [8.948, 2.763, 11.512], [2.851, 7.186, 13.308], [4.88, 1.716, 14.213], [5.138, 11.851, 7.68], [3.405, 8.345, 2.507], [6.441, 10.274, 3.971], [6.213, 8.691, 14.773], [2.482, 12.57, 8.217], [10.313, 1.359, 0.447], [13.269, 7.03, 6.108], [1.193, 4.254, 4.891], [12.03, 4.961, 13.466], [11.062, 12.387, 14.364], [3.615, 9.422, 10.698], [7.499, 12.876, 14.386], [3.655, 1.515, 7.748], [10.949, 12.87, 10.351], [13.704, 12.887, 10.226], [6.051, 14.078, 5.068], [5.728, 7.984, 7.486], [14.077, 10.09, 10.31], [0.424, 0.393, 4.855], [3.819, 12.935, 0.502], [3.522, 1.375, 3.154], [4.839, 13.769, 11.043], [0.318, 5.385, 1.537], [7.707, 6.211, 3.734], [12.76, 1.04, 12.04], [8.762, 11.772, 7.239], [1.732, 10.929, 12.155], [10.719, 5.085, 9.292], [14.435, 2.9, 8.415], [11.521, 9.593, 9.067], [12.553, 14.258, 2.96], [11.871, 0.033, 6.844], [9.668, 8.81, 6.362], [11.36, 6.678, 2.258], [7.771, 10.685, 10.846], [3.055, 5.467, 9.428], [0.948, 4.214, 12.51], [13.595, 8.433, 13.759], [4.126, 5.109, 5.086], [14.481, 9.513, 2.843], [1.816, 0.127, 11.939], [6.733, 6.56, 11.059], [13.878, 11.648, 6.148], [4.496, 4.635, 1.205], [1.989, 8.536, 6.541], [8.171, 14.376, 8.412], [14.32, 6.74, 10.114], [10.671, 10.365, 3.551], [8.764, 13.843, 3.174], [13.238, 3.223, 4.352], [6.91, 3.906, 8.425], [9.946, 8.466, 13.181]]}}, "run_times": ["melt and quench on a learned NEP in LAMMPS, and an anneal on PET-MAD-S 1.6, 6 runs (100 atoms): 1,000 to 1,334 s each on 4 vCPUs (AMD EPYC).", "r²SCAN+rVV10 relaxation in VASP, 4 runs (100 atoms): 1,297 to 2,132 s each on 16 vCPUs (AMD EPYC).", "r²SCAN response to a field in VASP, 2 runs (100 atoms): 1,858 to 4,070 s each on 16 vCPUs (AMD EPYC, Intel Xeon).", "r²SCAN+rVV10 force constants in VASP, 2 runs (100 atoms): 521 to 628 s each on 16 vCPUs (Intel Xeon).", "r²SCAN+rVV10 elastic constants in VASP, 4 runs (100 atoms): 1,036 to 1,435 s each on 16 vCPUs (AMD EPYC, Intel Xeon).", "HSE06 levels in VASP, 3 runs (100 atoms): 159 to 237 s each on 16 vCPUs (AMD EPYC, Intel Xeon).", "r²SCAN optical spectrum in VASP, 3 runs (100 atoms): 404 to 570 s each on 16 vCPUs (AMD EPYC, Intel Xeon).", "r²SCAN response to a field in VASP, with no result: 85 s on 16 vCPUs (Intel Xeon)."]}